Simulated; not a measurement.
{"formula": "ZrZn7", "space_group": "P4/mmm", "property": "Bader charges", "method": {"name": "r²SCAN, with Bader's analysis of the density", "program": "our DFT code", "known_error": "In our tests on over 100 crystals, our DFT code's and VASP's mean charges of an element differed by 0.01 e in the median, and by about 0.3 e at most, in perchlorates, where our DFT code's match a calculation with all the electrons."}, "notes": ["Sites are numbered by element in the order of the structure's list, and are given only where an element's atoms differ by 0.05 e or more.", "A Bader charge is not an oxidation state: in a salt it's usually smaller, and in an alloy it also counts how the atoms share the space.", "Our own script averages the atoms' charges, and gives any maximum of the density on a bond between two like atoms of a non-metal or metalloid to those atoms.", "Electrons between the atoms, as in an electride, count as an atom's unless the density has a maximum there."], "structure": {"cell": {"a": 4.2, "c": 6.89}, "sites": [["Zr", "1a", 0, 0, 0], ["Zn", "1b", 0, 0, 0.5], ["Zn", "1c", 0.5, 0.5, 0], ["Zn", "1d", 0.5, 0.5, 0.5], ["Zn", "4i", 0, 0.5, 0.2672]], "relaxed_in": "r²SCAN", "starting_structure": "a calculated one from the Alexandria database"}, "values": {"mean_charges_e": {"Zr": 1.25, "Zn": -0.18}, "charges_of_unlike_sites_e": {"Zn1": -0.04, "Zn2": -0.21, "Zn3": -0.01, "Zn4": -0.25}, "mean_basin_volumes_Å3": {"Zr": 15.2, "Zn": 15.2}}, "ground_state": {"method": "r²SCAN", "program": "our DFT code", "energy_above_hull_meV_per_atom": 88, "magnetic_order": "none"}, "run_times": {"this_property": ["Our DFT code, r²SCAN single point with Bader charges (8 atoms, 720 k-points): 16 s on 4 vCPUs (AMD EPYC)."]}}